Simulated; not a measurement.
{"formula": "SrPd3In2", "space_group": "P6/mmm", "property": "relaxed structure and formation energy", "method": {"name": "r²SCAN", "program": "dft", "known_error": "On alloys and other crystals with few anions or none in our tests, it missed measured formation enthalpies by 0.05 eV per atom and volumes by 1.5% on average. Its competing phases and elements may have used any of our builds. Put on one zero, their energies agreed within 0.13 meV per atom in nine of ten, but about one magnetic run in fifty ended in another state."}, "notes": ["A learned potential took the relaxation's first steps, and DFT finished it. No distortion of lower symmetry was looked for, except any that an order of spins or orbitals brings, so the crystal may be unstable against one.", "The hull is built from a list of measured and predicted phases of these elements, in the same method. Most of those were relaxed by a learned potential and then loosely by DFT, which in a few left the potential's cell as it was.", "In our tests the cohesive energies of 22 transition metals missed by 0.4 eV per atom on average, and a compound carries its elements' errors in proportion.", "The states at the Fermi level are averaged over about 0.1 eV.", "The formation energy is relative to fcc Sr (ferromagnetic in r²SCAN, unlike the real metal; the moments lower that metal by about 8 meV per Sr atom), fcc Pd (ferromagnetic in r²SCAN, unlike the real metal; the moments lower that metal by about 10 meV per Pd atom) and tetragonal In."], "structure": {"cell": {"a": 5.865, "c": 4.257}, "sites": [["Sr", "1a", 0, 0, 0], ["Pd", "3g", 0.5, 0, 0.5], ["In", "2c", "1/3", "2/3", 0]], "relaxed_in": "r²SCAN", "before_relaxation": {"source": "a calculated one from the Open Quantum Materials Database", "space_group": "P6/mmm", "cell": {"a": 5.898, "c": 4.292}, "sites": [["Sr", "1a", 0, 0, 0], ["Pd", "3g", 0.5, 0, 0.5], ["In", "2c", "1/3", "2/3", 0]]}}, "values": {"formation_energy_eV_per_atom": -0.698, "energy_above_hull_meV_per_atom": 20, "cohesive_energy_eV_per_atom": 3.85, "band_gap_eV": 0.0, "states_at_fermi_level_per_eV_per_atom": 0.22, "unenhanced_sommerfeld_coefficient_mJ_per_K2_per_mol_of_atoms": 0.52, "density_g_per_cm3": 8.33, "volume_Å3_per_atom": 21.14, "magnetic_order": "none", "dimensions_of_bonding": 3, "is_polar": false, "nearest_neighbours_Å": {"Pd–In": 2.72, "Sr–In": 3.39}, "neighbours": {"Sr": "6 In at 3.39 Å, 12 Pd at 3.62 Å and 2 Sr at 4.26 Å", "Pd": "4 In at 2.72 Å, 4 Pd at 2.93 Å and 4 Sr at 3.62 Å [icosahedron]", "In": "6 Pd at 2.72 Å, 3 In at 3.39 Å and 3 Sr at 3.39 Å"}, "lowest_mixture_of_other_formulas": [{"formula": "SrPd4In2", "space_group": "I4/mcm", "share_of_atoms": 0.583, "formation_energy_eV_per_atom": -0.659, "structure_is_by_analogy": true}, {"formula": "SrPd2In2", "space_group": "P4/nmm", "share_of_atoms": 0.417, "formation_energy_eV_per_atom": -0.686, "structure_is_from": "Alexandria"}], "energy_above_that_mixture_meV_per_atom": -28}, "notes_on_the_results": {"notes": ["The crystal lies 20 meV per atom above another structure of this formula, one from our own calculations in space group P6mm. That structure has a formation energy of −0.719 eV per atom and 21.2 Å³ per atom, and is listed with 6 atoms in its primitive cell. On its own mesh of k-points, that structure's gap is zero in r²SCAN.", "The relaxed crystal is itself among the listed phases, one from OQMD.", "No lower state came from starting with parallel spins."]}, "run_times": {"relaxation_and_ground_state": ["The learned potential PET-MAD, first guess at the structure, which DFT may not use (6 atoms): 21 s on 4 vCPUs (AMD EPYC).", "r²SCAN single point, 5 runs (6 atoms): from 6 s (288 k-points, spin-polarised, light settings) to 28 s (96 k-points, spin-polarised) on 4 vCPUs, summing to 55 s.", "r²SCAN relaxation (6 atoms, 441 k-points, 5 steps): 10 s on 16 vCPUs (AMD EPYC).", "r²SCAN relaxation (6 atoms, 972 k-points, 4 steps): 15 s on 4 vCPUs (Intel Xeon 6975P-C).", "r²SCAN single point with band energies (6 atoms, 441 k-points, bands at 164 k-points): 16 s on 4 vCPUs (Intel Xeon Platinum 8488C).", "Together these used 9.8 vCPU-minutes."]}}